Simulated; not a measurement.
{"formula": "BiP3O9", "space_group": "C222_1", "property": "band gap", "method": {"name": "HSE06, without phonons or spin–orbit coupling, but for the values that name the coupling", "program": "dft", "known_error": "In our tests on 56 compounds of Tl, Pb or Bi, HSE06 without spin–orbit coupling missed the measured gap by 0.5 eV on average, and was usually too wide."}, "notes": ["HSE06's band edges were sought on its k-mesh, at points where the ground state's bands lie at or near their edges, and where its own levels pointed to a narrower gap. So a place that symmetry doesn't fix is usually taken from those bands, and is only rough.", "The change that spin–orbit coupling makes to the gap is from HSE06 made self-consistent with it.", "In our tests on 16 gaps under 4 eV, HSE06 with the coupling was 0.2 eV narrower than measured on average, and it can be 1 eV narrower in an ionic crystal.", "Coordinates of k are in the reciprocal axes of the conventional cell."], "values": {"band_gap_eV": 6.46, "gap_type": "indirect", "valence_top_at": "near k = (0, 0.67, 0.33)", "conduction_bottom_at": "near k = (0.5, 0.5, 0.41)", "least_direct_gap_eV": 6.52, "least_direct_gap_at": "near k = (0.5, 0.5, 0.41)", "band_gap_with_spin_orbit_eV": 5.32, "gap_type_with_spin_orbit": "direct, or nearly so", "least_direct_gap_with_spin_orbit_eV": 5.32}, "structure": {"cell": {"a": 8.614, "b": 11.151, "c": 7.241}, "sites": [["Bi", "4a", 0.1401, 0, 0], ["P", "4a", 0.7451, 0, 0], ["P", "8c", 0.0101, 0.3246, 0.4542], ["O", "4b", 0, 0.378, 0.25], ["O", "8c", 0.0181, 0.1942, 0.041], ["O", "8c", 0.1336, 0.3914, 0.9511], ["O", "8c", 0.1562, 0.3713, 0.5387], ["O", "8c", 0.1616, 0.0238, 0.6711]], "relaxed_in": "r²SCAN", "starting_structure": "a calculated one from the Alexandria database"}, "ground_state": {"method": "r²SCAN", "program": "dft", "energy_above_hull_meV_per_atom": 6, "band_gap_eV": 5.5, "band_gap_with_spin_orbit_eV": 4.38, "magnetic_order": "none"}, "notes_on_the_results": {"notes": ["The remaining notes are on the crystal's structure and ground state.", "The crystal lies 6 meV per atom above another structure of this formula, a measured one (COD 2106720) in space group P2_1/c."]}, "run_times": {"this_property": ["HSE06 single point with band energies, 2 runs (26 atoms, 3×3×3 k-mesh): 29 s (bands at 3 k-points) and 41 s (bands at 10 k-points) on 16 vCPUs.", "HSE06+SOC single point with band energies (26 atoms, 3×3×3 k-mesh, bands at 3 k-points): 2.8 min on 32 vCPUs (AMD EPYC).", "Together these used 1.8 vCPU-hours."]}}